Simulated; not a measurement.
{"formula": "AgF", "space_group": "Pm-3m", "property": "phonon-limited electrical resistivity", "method": {"name": "An attempt at harmonic phonons and their coupling to the electrons by linear response in r²SCAN, without spin–orbit coupling", "program": "dft", "known_error": "In our tests, several metals that have been made had an imaginary phonon in PBEsol, and of the 48 that didn't, three had one in r²SCAN."}, "notes": ["The remaining notes are on the crystal's structure and ground state.", "r²SCAN puts Cu's and Ag's filled d levels too high, so such a compound's gap is typically 1 to 2 eV too narrow, and can close."], "values": {"resistivity_300K_microohm_cm": null}, "structure": {"cell": {"a": 2.976}, "sites": [["Ag", "1a", 0, 0, 0], ["F", "1b", 0.5, 0.5, 0.5]], "relaxed_in": "r²SCAN", "starting_structure": "a calculated one from the Materials Cloud three-dimensional crystals database, as copied in the data set Massive Atomic Diversity"}, "ground_state": {"method": "r²SCAN", "program": "dft", "energy_above_hull_meV_per_atom": 14, "magnetic_order": "none"}, "notes_on_the_results": {"notes": ["No value is given. In r²SCAN it has an imaginary harmonic phonon, of 3.6i meV at q = (0.33, 0, 0) in the reciprocal axes of the cell that is given. The crystal may distort, or be held by its atoms' own motion, or the functional may be wrong. A mode this small can also come from too few k-points. Over the two modes of that frequency, F has 70% of the atoms' mean square displacement and Ag 30%. Of the mean square motion between F and its nearest neighbours (Ag), 33% is along the bonds and the rest across them. The run stops at the first phonon past about 2.5i meV, so any that it hadn't reached may be more strongly imaginary.", "The remaining notes are on the crystal's structure and ground state.", "The crystal lies 14 meV per atom above another structure of this formula, one from our own calculations in space group P6_3/mmc."]}, "run_times": {"this_property": ["r²SCAN single point (2 atoms, 500 k-points): 3 s on 4 vCPUs (AMD EPYC).", "r²SCAN relaxation, 3 runs (2 atoms, 2 steps): from 4 s (686 k-points) to 6 s (8,788 k-points) on 4 vCPUs (AMD EPYC), summing to 14 s.", "r²SCAN DFPT electron–phonon coupling with its ground state, Boltzmann resistivity and Eliashberg equations, stopped early after an imaginary phonon (2 atoms, 1,458 k-points, 54-point q-mesh): 53 s on 16 vCPUs (AMD EPYC).", "Together these used 15 vCPU-minutes."]}}